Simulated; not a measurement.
{"formula": "Y2Fe14B", "space_group": "P4_2/mnm", "property": "relaxed structure and ground state", "method": {"name": "revPBE", "program": "dft", "in_general": "The crystal is relaxed with density functional theory in a plane-wave PAW code, using revPBE, a GGA functional, with spin. DFT starts from a learned potential's guess (PET-MAD or PET-OMat) where that lies near the starting structure, and from the starting structure too where the guess goes far. A few collinear magnetic orders are tried wherever a moment survives, and the relaxation keeps the starting symmetry unless such an order lowers it. All this is at 0 K, for perfectly ordered crystals, without zero-point energy, spin–orbit coupling, a Hubbard U or long-range dispersion forces."}, "structure": {"cell": {"a": 8.785, "c": 12.01}, "sites": [["Y", "4f", 0.1435, 0.1435, 0], ["Y", "4g", 0.2663, 0.7337, 0], ["Fe", "4c", 0, 0.5, 0], ["Fe", "4e", 0, 0, 0.3848], ["Fe", "8j", 0.1832, 0.1832, 0.254], ["Fe", "8j", 0.4027, 0.4027, 0.2988], ["Fe", "16k", 0.0364, 0.6408, 0.1749], ["Fe", "16k", 0.066, 0.7251, 0.3734], ["B", "4f", 0.375, 0.375, 0]], "relaxed_in": "revPBE", "starting_structure": "a measured one from the Crystallography Open Database", "before_relaxation": {"space_group": "P4_2/mnm", "cell": {"a": 8.758, "c": 12.005}, "sites": [["Y", "4f", 0.143, 0.143, 0], ["Y", "4g", 0.27, 0.73, 0], ["Fe", "4c", 0, 0.5, 0], ["Fe", "4e", 0, 0, 0.385], ["Fe", "8j", 0.182, 0.182, 0.254], ["Fe", "8j", 0.402, 0.402, 0.295], ["Fe", "16k", 0.037, 0.64, 0.176], ["Fe", "16k", 0.067, 0.724, 0.372], ["B", "4f", 0.377, 0.377, 0]]}}, "values": {"volume_Å3_per_atom": 13.63, "density_g_per_cm3": 6.95, "formation_energy_eV_per_atom": -0.117, "band_gap_eV": 0.0, "magnetic_order": "ferromagnetic", "net_spin_moment_μB_per_formula_unit": 31.34, "largest_atomic_spin_moment_μB": 2.78}, "measured": ["Measured at an unlisted temperature: a = 8.758 Å and c = 12.005 Å (Journal of the Less Common Metals, 1987; COD 1008997). The relaxed volume is 0.7% larger. In the measured cell, the relaxed fractional coordinates put every atom within 0.05 Å of its measured place."], "notes_on_the_results": {"notes": ["Relaxed Y₂Fe₁₄B: space group P4_2/mnm, 68 atoms in the primitive cell, 13.63 Å³ per atom, 6.95 g/cm³", "Neighbours: Y1 has 1 B at 2.88 Å, 16 Fe at 3.06 to 3.38 Å and 3 Y (1 at 3.57 and 2 at 3.76 Å). Y2 has 16 Fe at 3.02 to 3.22 Å, 2 B at 3.29 Å and 2 Y at 3.76 Å. Fe1 has 8 Fe (4 at 2.46 and 4 at 2.56 Å) and 4 Y (2 at 3.11 and 2 at 3.38 Å). Fe2 has 2 B at 2.08 Å (97° apart), 9 Fe (4 at 2.49, 2 at 2.51 and 3 at 2.77 Å) and 2 Y at 3.22 Å. Fe3 has 12 Fe at 2.63 to 2.78 Å and 2 Y at 3.02 and 3.09 Å. Fe4 has 9 Fe at 2.38 to 2.78 Å and 3 Y (1 at 3.20 and 2 at 3.24 Å). Fe5 has 10 Fe at 2.38 to 2.65 Å and 2 Y at 3.03 and 3.24 Å [icosahedron]. Fe6 has 1 B at 2.08 Å, 10 Fe at 2.46 to 3.04 Å and 2 Y at 3.06 Å. B has 6 Fe at 2.08 Å and 3 Y (1 at 2.88 and 2 at 3.29 Å).", "Formation energy: −0.117 eV per atom, from hcp Y (space group P6_3/mmc), ferromagnetic bcc Fe (space group Im-3m) and α-rhombohedral B (space group R-3m).", "Magnetism: ferromagnetic, with a net moment of 31.34 μB per formula unit (μ₀M = 1.576 T). The moments within atomic spheres, whose radii are about 0.4 of each atom's shortest bond and so grow with it, are Y1 −0.24, Y2 −0.26, Fe1 2.43, Fe2 2.06, Fe3 2.78, Fe4 2.31, Fe5 2.38, Fe6 2.22, B −0.17 μB. The opposed moments on Y are too small to count in the order's name, and over 0.5 μB they would make it ferrimagnetic.", "This is the lowest state found from 29 collinear starts. On the structure relaxed from parallel spins, rougher runs with fewer k-points give the states these energies in meV per Fe, by the share of pairs that are opposed: parallel, 0; none of Fe4–Fe5 at 2.38 Å, half of Fe1–Fe5 at 2.46 Å, none of Fe5–Fe6 at 2.46 Å and none of Fe3–Fe5 at 2.63 Å, +43; all of Fe4–Fe5 at 2.38 Å, none of Fe1–Fe5 at 2.46 Å, none of Fe5–Fe6 at 2.46 Å and none of Fe3–Fe5 at 2.63 Å, +94. With each relaxed and with the full k-points, the best other state lies 41 meV per Fe higher. The list leaves out further states, from +113 up.", "Band gap (revPBE): none, so it is a metal. The density of states at the Fermi level, averaged over about 0.1 eV, is 0.52 per eV per atom. Its spin polarisation is 17%, in favour of the minority spin."]}, "run_times": {"this_calculation": ["The learned potential PET-OMat, first guess at the structure, which DFT may not use (68 atoms): 11 s on 4 vCPUs (AMD EPYC).", "revPBE single point, 19 runs: from 20 s (68 atoms, 36 k-points, light settings) to 5.5 min (68 atoms, 96 k-points, spin-polarised) on 16 vCPUs, summing to 33 min.", "revPBE relaxation, 4 runs (68 atoms, spin-polarised): from 1.9 min (54 k-points, 6 steps) to 11 min (75 k-points, 7 steps) on 16 vCPUs, summing to 25 min.", "revPBE single point, with its SCF unconverged, 8 runs (68 atoms, 36 k-points, spin-polarised, light settings): 8.1 to 34 min each on 16 vCPUs, summing to 2.3 h.", "revPBE single point, 10 runs (68 atoms, 36 k-points, spin-polarised, light settings): 12 to 30 min each on 32 vCPUs, summing to 3.1 h.", "revPBE single point, 3 runs (68 atoms, 36 k-points, spin-polarised, light settings): 3.6 to 59 min each on 16 vCPUs, summing to 68 min.", "revPBE single point with band energies (68 atoms, 96 k-points, bands at 39 k-points, spin-polarised): 7.1 min on 16 vCPUs (Intel Xeon).", "Together these used 173 vCPU-hours."]}}